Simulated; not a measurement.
{"formula": "Au2SbS2", "space_group": "C2/m", "property": "lattice thermal conductivity", "of": {"temperature_K": 600}, "method": {"name": "the phonons' Boltzmann equation by relaxation times, with three-phonon and isotope scattering, and wave-like tunnelling between branches, on forces from r²SCAN+rVV10", "program": "The DFT code and phono3py 4.13, with our own scripts for the force constants", "known_error": "In our tests near 300 K, some in PBEsol, crystals that were too anharmonic for this method or had imaginary modes came out at 0.3 to 4 times the measured value."}, "notes": ["The crystal is taken as perfectly ordered, and any mixing of its elements on one kind of site, as in a solid solution, would usually lower the conductivity, and greatly if their masses differ widely.", "An element's sites are numbered in the order in which the structure lists them.", "Wavevectors q are in the reciprocal axes of the conventional cell.", "The values leave out spin–orbit coupling.", "The remaining notes are on the crystal's structure and ground state.", "Without spin–orbit coupling, a narrow gap in r²SCAN+rVV10 of a compound of Sb, Te, Hg or Tl can be too wide as well as too narrow."], "caution": "Some of these results are doubtful; see the notes after them.", "values": {"conductivity_W_per_m_K": null}, "structure": {"cell": {"a": 6.506, "b": 14.528, "c": 5.139, "beta": 94.18}, "sites": [["Au", "4e", 0.25, 0.25, 0], ["Au", "4h", 0, 0.1323, 0.5], ["Sb", "4i", 0.2101, 0, 0.9407], ["S", "8j", 0.2046, 0.3746, 0.7256]], "relaxed_in": "r²SCAN+rVV10", "starting_structure": "a calculated one, made by putting other elements into a structure from the Materials Project or the Crystallography Open Database and relaxing it with the learned potential PET-OMat"}, "ground_state": {"method": "r²SCAN+rVV10", "program": "dft", "energy_above_hull_meV_per_atom": 34, "magnetic_order": "none"}, "notes_on_the_results": {"notes": ["The conductivity isn't settled, since the fitted force constants give imaginary phonons, among them one of 3i cm⁻¹ at q = (0, 2/5, 0) (in the Brillouin zone of C2/m), with 65% of its kinetic energy on Au (35% on Au2 and 31% on Au1), 23% on Sb and 12% on S, which may be the fit's error or a real instability.", "With the imaginary modes simply left out, phono3py gives 0.55 W/(m K) at 600 K, as a mean over directions, with principal values from 0.33 to 0.67. That is by relaxation times and tunnelling, and without four-phonon scattering. It may be far off, and counts as no value. In our test in DFT, five real crystals with modes of up to 110i cm⁻¹ came out at 0.3 to 1.9 times their measured conductivities.", "A separate calculation of its harmonic spectrum, by frozen waves, found no imaginary mode at its own wavevectors."]}, "run_times": {"this_property": ["Drawing of randomly displaced supercells: 1 s on 4 vCPUs (Intel Xeon).", "r²SCAN+rVV10 single point, 124 runs: from 6 s (40 atoms, 6 k-points) to 26 s (50 atoms, 12 k-points) on 16 vCPUs (AMD EPYC), summing to 27 min.", "r²SCAN+rVV10 single point, 22 runs (30 atoms): from 16 s (2×2×2 k-mesh) to 25 s (8 k-points) on 4 vCPUs, summing to 8.1 min.", "r²SCAN DFPT permittivity and Born charges with their ground state (10 atoms, 90 k-points, 720-point k-mesh for the density and further k-points of its own for the field's response): 3.0 min on 16 vCPUs (Intel Xeon).", "phono3py, harmonic phonons, after a fit of force constants to given forces (10 atoms, 990 q-points): 51 s on 16 vCPUs (AMD EPYC).", "phono3py, phonon Boltzmann transport by relaxation times with three-phonon scattering, after a fit of force constants to given forces (10 atoms, 990 q-points): 5.6 min on 16 vCPUs (AMD EPYC).", "Together these used 10 vCPU-hours."]}}